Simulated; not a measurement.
{"formula": "Cs2EuP2O7", "space_group": "C2/c", "property": "refractive index and optical absorption", "method": {"name": "r²SCAN by independent particles, moved to HSE06's gap, without excitons, local fields, phonons or spin–orbit coupling", "program": "dft", "known_error": "We have no test on magnets, and in our tests on 54 other crystals with direct gaps over 1.2 eV, it missed the refractive index measured below the gap by 3% on average."}, "notes": ["The onsets share the error of HSE06's gap. In our tests on three rock-salt chalcogenides of divalent europium, HSE06's gap was 1 to 1.5 eV narrower than the measured one, and we have no test on its other compounds.", "The remaining notes are on the crystal's structure and ground state.", "r²SCAN can make the volume of a compound of divalent Eu 5% too small.", "r²SCAN puts europium's filled 4f states too high, so the real gap may be much wider than r²SCAN's.", "r²SCAN can choose the wrong magnetic order, or give one to a crystal that really has none."], "caution": "Some of these results are doubtful; see the notes after them.", "structure": {"cell": {"a": 10.578, "b": 6.079, "c": 13.505, "beta": 106.43}, "sites": [["Cs", "8f", 0.144, 0.2265, 0.6665], ["Eu", "4c", 0.25, 0.25, 0], ["P", "8f", 0.0352, 0.2679, 0.3677], ["O", "4e", 0, 0.172, 0.25], ["O", "8f", 0.0975, 0.2903, 0.1098], ["O", "8f", 0.1059, 0.4868, 0.37], ["O", "8f", 0.121, 0.0854, 0.4284]], "relaxed_in": "r²SCAN", "starting_structure": "a guess, made by putting other elements into another crystal's structure, and relaxing or resizing it with learned potentials"}, "values": {"refractive_index_at_long_wavelengths": 1.64, "electronic_permittivity": 2.67, "refractive_index_at_589_nm": 1.66, "refractive_index_at_589_nm_by_polarisation": {"perpendicular to the ab plane": 1.64, "along a": 1.66, "along b": 1.66}, "birefringence_at_long_wavelengths": 0.025, "birefringence_at_589_nm": 0.025, "abbe_number": 40, "onset_of_direct_absorption_at_1_per_μm_eV": 3.76, "onset_above_band_gap_eV": 0.86, "onset_of_direct_absorption_at_10_per_μm_eV": 4.47, "direct_absorption_at_589_nm_per_μm": 0, "efficiency_of_an_ideal_solar_cell_0.5_μm_thick_by_direct_absorption_percent": 1.0}, "ground_state": {"method": "r²SCAN", "program": "dft", "energy_above_hull_meV_per_atom": 0, "magnetic_order": "ferromagnetic", "kind_of_order_is_decided_in_this_method": false}, "notes_on_the_results": {"notes": ["Every transition is moved up by 2.11 eV, which makes the least direct gap 2.90 eV, as in HSE06. That is also its band gap.", "The transition across r²SCAN's least direct gap, at Γ, is forbidden or nearly so: its Kane energy 2|p|²/m is under 0.01 eV. No transition at that point up to 3.0 eV higher has a mean Kane energy of 1 eV.", "Direct absorption that is under 1 per μm, but can still matter in a thick piece, begins at the least direct gap of 2.90 eV.", "The polarisations' onsets lie close together: their spread, from where one reaches 1 per μm to where all do, is 0.08 eV.", "Up to 10 eV, the mean ε₂, smoothed by 0.1 eV, has a peak of 0.67 at 4.5 eV.", "Sunlight (AM1.5G) offers 2.5 mA/cm² above the band gap of 2.90 eV, of which a film 500 nm thick on a mirror, with no reflection at its front, absorbs 0.4. With only the radiative loss of a perfect absorber with that gap, a film's efficiency would be 1.0%. That is as uncertain as the absorption near the edge.", "The shift exceeds the gap that it corrects, so the strength of the absorption near the edge is uncertain. Where that absorption is strong, the index is uncertain too, even at long wavelengths. In a magnet one shift for all transitions is crude, and those within an ion's own shell, which colour many such crystals, are missing. r²SCAN misplaces the f levels of Eu, so the transitions from or to them are unreliable.", "The remaining notes are on the crystal's structure and ground state.", "Learned potentials relaxed some other structures of this formula and put them higher, and DFT didn't calculate them, so one may still be lower.", "The magnetic order is undecided, since the lowest states are too close to rank with confidence.", "The gap depends on the order: in r²SCAN and on the same k-points, another state, with opposed spins and no net moment, has a gap that is 0.07 eV wider."]}, "run_times": {"this_property": ["HSE06 single point with band energies (24 atoms, 24 k-points, bands at 3 k-points, spin-polarised): 84 s on 16 vCPUs (Intel Xeon).", "r²SCAN single point with independent-particle optics (24 atoms, 120 k-points, 60-point k-mesh for the optics, 202 bands, k·p interpolation between the k-points, spin-polarised): 2.2 min on 16 vCPUs (Intel Xeon).", "r²SCAN single point with independent-particle optics (24 atoms, 120 k-points, 1 k-point for the optics, 57 empty bands, spin-polarised): 69 s on 16 vCPUs (Intel Xeon).", "Together these used 76 vCPU-minutes."]}}